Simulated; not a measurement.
{"formula": "AlF3", "space_group": "Im-3", "property": "Seebeck coefficient against doping and temperature", "of": {"carriers": "holes"}, "method": {"name": "Boltzmann equation at a constant relaxation time, on r²SCAN's bands with spin–orbit coupling", "program": "The DFT code and BoltzTraP2 26.3.1", "known_error": "In our only tests with gaps over 1 eV in r²SCAN, on three oxides and TiCoSb, whose gaps reach 2.2 eV, it fell short of all 14 measured coefficients, typically by a third."}, "notes": ["BoltzTraP2 interpolated the bands from 61 k-points that symmetry leaves distinct, and misses further points near the edges by about 1 meV.", "Each mass is that of one parabolic band with as many holes and the same conductivity or Seebeck coefficient.", "While one sign of carrier conducts, the coefficient depends on how the relaxation time changes with energy, and not on its length. The second set of values has scattering in proportion to the density of states, which in doped crystals missed measurements by more, nearly always falling short, and sometimes had the wrong sign.", "Doping only moves the Fermi level in the static crystal's bands, which is crude at 10²¹ per cm³. Phonon drag and polarons are left out, and whether the crystal can be so doped or so heated isn't calculated.", "The remaining notes are on the crystal's structure and ground state.", "The gap of a halide in r²SCAN is typically 25 to 35% too narrow, by our tests."], "caution": "Some of these results are doubtful; see the notes after them.", "structure": {"cell": {"a": 7.064}, "sites": [["Al", "8c", 0.25, 0.25, 0.25], ["F", "24g", 0, 0.2125, 0.2829]], "relaxed_in": "r²SCAN", "starting_structure": "a calculated one from the Open Quantum Materials Database"}, "values": {"net_doping_per_cm3": [1e+18, 1e+19, 1e+20, 1e+21], "seebeck_coefficient_microvolt_per_K": {"300 K": [823, 624, 427, 234], "600 K": [878, 680, 482, 283], "900 K": [903, 705, 506, 307]}, "seebeck_coefficient_with_scattering_by_density_of_states_microvolt_per_K": {"300 K": [761, 563, 368, 194], "600 K": [862, 663, 465, 271], "900 K": [893, 695, 497, 299]}, "conductivity_over_relaxation_time_1e18_per_ohm_m_s": {"300 K": [0.0052, 0.052, 0.52, 5.1], "600 K": [0.0046, 0.046, 0.46, 4.6], "900 K": [0.0041, 0.041, 0.4, 4.0]}, "fermi_level_below_the_valence_band_top_eV": {"300 K": [-0.18, -0.12, -0.06, 0.01], "600 K": [-0.41, -0.29, -0.17, -0.05], "900 K": [-0.66, -0.48, -0.31, -0.12]}, "conductivity_mass_in_electron_masses": {"300 K": [5.4, 5.4, 5.5, 5.5], "600 K": [6.1, 6.1, 6.1, 6.1], "900 K": [7.0, 7.0, 7.0, 7.1]}, "seebeck_mass_in_electron_masses": {"300 K": [13, 13, 13, 13], "600 K": [9.9, 9.9, 9.8, 9.6], "900 K": [7.9, 8.0, 7.9, 7.7]}, "highest_power_factor_over_relaxation_time_1e10_W_per_m_K2_s": {"300 K": 28, "600 K": 37, "900 K": 38}, "doping_at_that_power_factor_per_cm3": {"300 K": 1e+21, "600 K": 1e+21, "900 K": 1e+21}, "seebeck_coefficient_at_that_power_factor_microvolt_per_K": {"300 K": 234, "600 K": 283, "900 K": 307}, "gap_of_these_bands_eV": 8.95}, "ground_state": {"method": "r²SCAN", "program": "dft", "energy_above_hull_meV_per_atom": 0, "magnetic_order": "none"}, "notes_on_the_results": {"notes": ["The holes are so heavy that they may hop rather than move in bands, which the calculation assumes.", "The bands have a gap of 8.95 eV, against a gap of 8.95 eV without spin–orbit coupling.", "Within 0.3 eV of their top, the valence bands have maxima at Γ (one valley, shared by 2 bands), at H (one valley, shared by 2 bands, 0.02 eV lower) and at H (one valley, 0.05 eV lower). Valleys with a barrier of under 15 meV between them count as one.", "The highest power factor is sought among the dopings of 10¹⁷ to 10²¹ per cm³ that give the coefficient the carriers' own sign, and leave the Fermi level within 0.5 eV of the gap. At 300, 600 and 900 K it is still rising at one of those limits."]}, "run_times": {"this_property": ["r²SCAN+SOC single point with band energies, 3 runs (16 atoms, 4×4×4 k-mesh): from 4 s (bands at 11 k-points) to 26 s (bands at 60 k-points) on 16 vCPUs (Intel Xeon), summing to 42 s.", "BoltzTraP2, band interpolation and Boltzmann transport (16 atoms, 16 bands, 61 irreducible k-points): 8 s on 4 vCPUs (AMD EPYC).", "BoltzTraP2, band interpolation and search for valleys (16 atoms, 16 bands, 61 irreducible k-points): 3 s on 4 vCPUs (AMD EPYC).", "Together these used 12 vCPU-minutes."]}}